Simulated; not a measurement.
{"formula": "Ag2SO4", "space_group": "Fddd", "property": "point defect", "of": {"defect": "F on O's site"}, "method": {"name": "DD-RSH-CAM supercell at one k-point, with the atoms held where r²SCAN left them after a search in PBEsol, and corrected for its size", "program": "VASP 6.6.1, with our DFT code for the band gap and the permittivities, and pydefect 0.10.1 for the correction", "known_error": "Seventeen donors' levels were 0.19 eV from measured ones on average, but the six deeper than 0.1 eV were 0.4 off and the worst 1.7."}, "notes": ["Charges from +1 to −1 were calculated, in a supercell of 56 atoms whose images lie 10.0 Å apart. There, at one mean-value k-point, away from Γ, VASP relaxed eleven defect structures with PBEsol, and then, with r²SCAN, the best at each charge that the defect held. A relaxation stops, often at its first step in the second functional, once it is predicted to gain under 4 meV more in the first or 8 meV in the second, and that gain is counted. One that runs out of steps may have up to 50 meV left. The size correction (after Kumagai and Oba) uses a static permittivity of 6.1 to 15.6 by axis.", "Only the nearest neighbours are listed, so longer bonds may be left out.", "In our tests on nine oxides of Zn, Cd or main-group metals, DD-RSH-CAM's gap was always wider than the measured one, by 0.7 eV on average. So this gap may be too wide, and levels may lie nearer one edge or both than is given.", "The remaining notes are on the crystal's structure and ground state.", "r²SCAN puts Cu's and Ag's filled d levels too high, so such a compound's gap is typically 0.8 to 1.5 eV too narrow, and can close."], "caution": "Some of these results are doubtful; see the notes after them.", "structure": {"origin_choice": 2, "cell": {"a": 5.573, "b": 10.963, "c": 12.541}, "sites": [["Ag", "16f", 0.125, 0.4263, 0.125], ["S", "8a", 0.125, 0.125, 0.125], ["O", "32h", 0.0267, 0.2955, 0.4436]], "relaxed_in": "r²SCAN", "starting_structure": "a measured one from the Crystallography Open Database"}, "values": {"host_band_gap_eV": 5.04, "stable_charges": [1, -1], "transition_levels": [{"charges": "+1/-1", "above_valence_band_eV": 3.68, "below_conduction_band_eV": 1.36}]}, "ground_state": {"method": "r²SCAN", "program": "our DFT code", "energy_above_hull_meV_per_atom": 0, "magnetic_order": "none"}, "notes_on_the_results": {"notes": ["VASP then ran DD-RSH-CAM on two of the defect's structures and on the perfect cell, with the atoms held. Those are the states that were stable in r²SCAN or might become so, and the hybrid hasn't tested any other charge. The valence-band top is the perfect cell's highest level, moved by r²SCAN's step from its k-point to the true top, and the gap of 5.0 eV is DD-RSH-CAM's by our DFT code. DD-RSH-CAM's share of exact exchange falls from 100% at short range to 30% at long range, which is the inverse of the crystal's electronic permittivity, and is half way between at 0.3 Å.", "As the Fermi level rises through the gap, the defect's charge goes from +1 to −1. (+1/−1) lies 3.68 eV above the valence-band top and 1.36 eV below the conduction-band bottom. It takes more than one electron at once (negative U), and there the charge 0 lies 1.30 eV higher by a hydrogen-like estimate.", "Counting from the valence-band top, the study from r²SCAN's energies, in HSE06's gap of 3.0 eV, has (+1/−1) at 1.74 eV. That puts (+1/−1) 1.27 eV below HSE06's conduction-band bottom.", "At a charge of +1, it has 1 S at 1.62 Å, where O had 1 S at 1.49 Å. At a charge of −1, it has 4 Ag at 2.21 to 2.61 Å, where O had 1 S at 1.49 Å and 2 Ag at 2.36 to 2.49 Å (of which 1 S is now 3.03 Å away), and lies 1.6 Å off the site.", "At a charge of −1, DD-RSH-CAM leaves a force of 2.3 eV/Å, net of any in the perfect cell, on an atom, so that state might gain up to some tenths of an eV by relaxing.", "The remaining notes are on the crystal's structure and ground state.", "Its cell's b ends 7% longer than in the measured structure from which it began, which is beyond the usual error."]}, "run_times": {"this_property": ["Our DFT code, r²SCAN DFPT permittivity and Born charges with their ground state (14 atoms, 96 k-points, further k-points of its own for the field's response): 29 s on 16 vCPUs (AMD EPYC).", "Our DFT code, RPA@r²SCAN dielectric matrix at one q-point with its ground state (14 atoms, 3 k-points, 799 empty bands, 150 eV screening cutoff): 12 s on 16 vCPUs (AMD EPYC).", "Our DFT code, DD-RSH-CAM single point (14 atoms, 4×4×4 k-mesh): 44 s on 16 vCPUs (AMD EPYC).", "Our DFT code, DD-RSH-CAM's screened stand-in single point with band energies (14 atoms, 4×4×4 k-mesh, bands at 1 k-point): 61 s on 16 vCPUs (AMD EPYC).", "Our DFT code, r²SCAN single point (14 atoms, 4×4×4 k-mesh): 10 s on 4 vCPUs (AMD EPYC).", "Our DFT code, HSE06 single point with band energies (14 atoms, 4×4×4 k-mesh, bands at 1 k-point): 40 s on 16 vCPUs (AMD EPYC).", "Our DFT code, r²SCAN single point with band energies (14 atoms, 162 k-points, bands at 4 k-points): 15 s on 4 vCPUs (AMD EPYC).", "Our DFT code, r²SCAN DFPT Γ-point phonons, permittivity and Born charges with their ground state (14 atoms, 96 k-points, further k-points of its own for the field's response): 38 s on 16 vCPUs (AMD EPYC).", "pydefect, finite-size charge corrections, 12 runs: 2 to 4 s each on 4 vCPUs (Intel Xeon), summing to 28 s.", "Its runs, timed or not, include those on the perfect crystal, and the semilocal search for the defect's structures."]}}